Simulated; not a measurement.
{"formula": "NH4PH2S2", "space_group": "Cmme", "property": "refractive index and optical absorption", "method": {"name": "r²SCAN+rVV10 by independent particles, moved to HSE06's gap, without excitons, local fields, phonons or spin–orbit coupling", "program": "dft", "known_error": "In our tests on three crystals of molecules or rare-gas atoms the refractive index was 6 to 9% too high, partly because their relaxed cells are denser than the measured ones."}, "notes": ["Local fields, which are strong in a molecule or a molecular ion, would lower the index most along its bonds, and can halve the birefringence.", "The onsets rest on HSE06's gap, which is too narrow in such crystals, and leave out excitons, which lower a real edge and so take back much of that error, or reverse it. In our two tests, that gap lay 0.3 and 0.4 eV above the measured edge of absorption.", "The remaining notes are on the crystal's structure and ground state.", "In a crystal of molecules, the gap in r²SCAN+rVV10 was typically 35 to 45% narrower than by G₀W₀ in our tests."], "structure": {"cell": {"a": 8.581, "b": 13.605, "c": 4.166}, "sites": [["N", "4a", 0.25, 0, 0], ["H", "8n", 0.1267, 0.25, 0.0771], ["H", "16o", 0.1812, 0.0439, 0.8565], ["P", "4g", 0, 0.25, 0.2924], ["S", "8m", 0, 0.1207, 0.5216]], "relaxed_in": "r²SCAN+rVV10", "starting_structure": "a calculated one, made by putting other elements into a structure from the Materials Project or the Crystallography Open Database and relaxing it with the learned potential PET-OMat"}, "values": {"refractive_index_at_long_wavelengths": 1.93, "electronic_permittivity": 3.74, "refractive_index_at_589_nm": 1.99, "refractive_index_at_589_nm_by_polarisation": {"along a": 1.79, "along b": 2.23, "along c": 1.93}, "birefringence_at_long_wavelengths": 0.378, "birefringence_at_589_nm": 0.434, "abbe_number": 22, "onset_of_direct_absorption_at_1_per_μm_eV": 4.19, "onset_above_band_gap_eV": 0.06, "onset_of_direct_absorption_at_10_per_μm_eV": 4.48, "direct_absorption_at_589_nm_per_μm": 0, "efficiency_of_an_ideal_solar_cell_0.5_μm_thick_by_direct_absorption_percent": 0.0}, "ground_state": {"method": "r²SCAN+rVV10", "program": "dft", "energy_above_hull_meV_per_atom": 0, "magnetic_order": "none"}, "notes_on_the_results": {"notes": ["Every transition is moved up by 0.73 eV, which makes the least direct gap 4.19 eV, as in HSE06. The band gap in HSE06 is 4.13 eV, and without phonons nothing is absorbed between the two.", "The transition across r²SCAN+rVV10's least direct gap, at Γ, is allowed: its Kane energy 2|p|²/m is 2.71 eV, as a mean over polarisations (0.00 along a, 8.1 along b and 0.00 along c).", "Some polarisation reaches 1 per μm at 4.19 eV, and at 4.67 eV all of them do, a spread of 0.49 eV. By axis, it is first reached at 4.54 eV along a, 4.19 eV along b and 4.67 eV along c.", "Up to 11 eV, the mean ε₂, smoothed by 0.1 eV, has peaks of 4.7 at 6.1 eV, 5.2 at 8.6 eV and 5.9 at 9.9 eV."]}, "run_times": {"this_property": ["HSE06 single point with band energies (20 atoms, 45 k-points, bands at 5 k-points): 17 s on 16 vCPUs (Intel Xeon).", "r²SCAN+rVV10 single point with independent-particle optics (20 atoms, 64 k-points, 83 bands, k·p interpolation between the k-points): 46 s on 4 vCPUs (Intel Xeon).", "r²SCAN+rVV10 single point with independent-particle optics (20 atoms, 64 k-points, 1 k-point for the optics, 31 empty bands): 21 s on 4 vCPUs (Intel Xeon).", "Together these used 9.0 vCPU-minutes."]}}